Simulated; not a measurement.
{"formula": "Y3Ru2Ga3", "space_group": "Cmcm", "property": "relaxed structure and formation energy", "method": {"name": "r²SCAN", "program": "dft", "known_error": "On alloys and other crystals with few anions or none in our tests, it missed measured formation enthalpies by 0.05 eV per atom and volumes by 1.5% on average. Its competing phases and elements may have used any of our builds. Put on one zero, their energies agreed within 0.13 meV per atom in nine of ten, but about one magnetic run in fifty ended in another state."}, "notes": ["A learned potential took the relaxation's first steps, and DFT finished it. No distortion of lower symmetry was looked for, except any that an order of spins or orbitals brings, so the crystal may be unstable against one.", "The hull is built from a list of measured and predicted phases of these elements, in the same method. Most of those were relaxed by a learned potential and then loosely by DFT, which in a few left the potential's cell as it was.", "In our tests the cohesive energies of 22 transition metals missed by 0.4 eV per atom on average, and a compound carries its elements' errors in proportion.", "The states at the Fermi level are averaged over about 0.1 eV.", "A label such as Y1 counts that element's sites, in the structure's order.", "The formation energy is relative to hcp Y (ferromagnetic in r²SCAN, unlike the real metal; the moments lower that metal by about 40 meV per Y atom), hcp Ru and α-Ga.", "Our list of phases has no other structure of this formula, so none was compared."], "values": {"formation_energy_eV_per_atom": -0.646, "energy_above_hull_meV_per_atom": 0, "cohesive_energy_eV_per_atom": 4.83, "band_gap_eV": 0.0, "states_at_fermi_level_per_eV_per_atom": 0.54, "unenhanced_sommerfeld_coefficient_mJ_per_K2_per_mol_of_atoms": 1.28, "density_g_per_cm3": 6.95, "volume_Å3_per_atom": 20.24, "magnetic_order": "none", "dimensions_of_bonding": 3, "is_polar": false, "nearest_neighbours_Å": {"Ru–Ga": 2.5, "Y–Ga": 2.95, "Y–Ru": 2.98}, "neighbours": {"Y1": "5 Ga (2 at 2.95, 2 at 2.97 and 1 at 3.10 Å), 4 Ru at 3.43 Å and 6 Y (2 at 3.62 and 4 at 3.67 Å)", "Y2": "4 Ru (2 at 2.98, 1 at 3.04 and 1 at 3.10 Å), 7 Ga at 3.11 to 3.20 Å and 4 Y (1 at 3.60, 1 at 3.62 and 2 at 3.67 Å)", "Ru": "4 Ga (2 at 2.50, 1 at 2.53 and 1 at 2.58 Å), 6 Y at 2.98 to 3.43 Å and 2 Ru at 3.36 Å", "Ga1": "2 Ru at 2.58 Å (138° apart) and 7 Y (2 at 2.95, 1 at 3.10 and 4 at 3.20 Å)", "Ga2": "3 Ru (2 at 2.50 and 1 at 2.53 Å), 1 Ga at 2.66 Å and 6 Y at 2.97 to 3.17 Å"}, "lowest_mixture_of_other_formulas": [{"formula": "YRuGa", "space_group": "Pnma", "share_of_atoms": 0.75, "formation_energy_eV_per_atom": -0.606, "structure_is_from": "OQMD"}, {"formula": "YGa", "space_group": "Cmcm", "share_of_atoms": 0.25, "formation_energy_eV_per_atom": -0.764, "structure_is_from": "the Materials Project"}], "energy_above_that_mixture_meV_per_atom": 0}, "structure": {"cell": {"a": 4.441, "b": 10.079, "c": 14.469}, "sites": [["Y", "4c", 0, 0.1149, 0.25], ["Y", "8f", 0, 0.4102, 0.1074], ["Ru", "8f", 0, 0.2845, 0.5839], ["Ga", "4c", 0, 0.8077, 0.25], ["Ga", "8f", 0, 0.1153, 0.045]], "relaxed_in": "r²SCAN", "before_relaxation": {"source": "a calculated one from the Alexandria database", "space_group": "Cmcm", "cell": {"a": 4.429, "b": 10.22, "c": 14.546}, "sites": [["Y", "4c", 0, 0.1194, 0.25], ["Y", "8f", 0, 0.4112, 0.108], ["Ru", "8f", 0, 0.2838, 0.5853], ["Ga", "4c", 0, 0.815, 0.25], ["Ga", "8f", 0, 0.1149, 0.0446]]}}, "notes_on_the_results": {"notes": ["The relaxed crystal is itself among the listed phases, one from Alexandria.", "No lower state came from starting with parallel or opposed spins."]}, "run_times": {"relaxation_and_ground_state": ["The learned potential PET-MAD, first guess at the structure, which DFT may not use (16 atoms): 9 s on 4 vCPUs (Intel Xeon).", "r²SCAN single point, 11 runs: from 16 s (16 atoms, 120 k-points, light settings) to 2.2 min (32 atoms, 60 k-points, spin-polarised, light settings) on 4 vCPUs, summing to 9.4 min.", "r²SCAN relaxation (16 atoms, 120 k-points, 6 steps): 71 s on 4 vCPUs (Intel Xeon Platinum 8259CL).", "r²SCAN single point with band energies (16 atoms, 160 k-points, bands at 147 k-points): 22 s on 16 vCPUs (Intel Xeon).", "Together these used 49 vCPU-minutes."]}}